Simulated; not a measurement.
{"material": "amorphous SiO₂/largely crystalline HfO₂ with an oxide layer of 50% Al and 50% Be, at 3.6×10¹⁴ cations/cm²", "family": "thinner and thicker dipole layers between amorphous silica and largely crystalline hafnia", "design": {"dopant": "Be", "codopant": "Al", "share": 50, "cations": 4}, "added_cations_1e14_per_cm2": {"Al": 1.81, "Be": 1.81}, "method": "Learned potentials made this structure. NEP89 quenched the two films, and PET-MAD relaxed them, and then, with every mass set to 25 u, melted the middle of the stack at 5000 K, held it at 3200 K for 4.5 ps, cooled it to 1400 K in 9 ps and then to 100 K, and relaxed it. r²SCAN at 500 eV (PAW, Γ point, dipole correction) then relaxed it for up to 12 steps, towards 0.12 eV/Å. Atoms tagged 0 stayed where the potentials put them, and those tagged 2 moved as one body. The undoped stacks' and crystalline oxides' values were calculated beforehand in the DFT code, with the same PAW files. A threshold shift is the vacuum step of a blank, which is the same stack with a layer of HfO₂, less this stack's. The blank's layer has as many cations as this one. What HSE06 adds to the blank is taken from a blank with eight. No cell was tested for whether bonds still join the silica to the hafnia.", "check_against_measurements": "At this dose the method failed its check. With La, Al and Y, mean shifts from the blank were 0.165 V off, where predicting no shift gives 0.166, though the three came out in the measured order. From the stack with no layer, which wasn't the check's zero, they were 0.05 V off. The measured values were interpolated or scaled from other doses, and the other elements and quantities are unchecked at this one. Measured with Al alone, in other stacks: +40 mV for each 10¹⁴/cm² (Suarez-Segovia et al., IEEE Electron Device Letters), and +0.12 V for 0.56 nm of its oxide (Zheng et al., IEEE Transactions on Electron Devices, 2022). No measured shift was compared for Be.", "limits": "There is no silicon channel, gate metal or fixed charge, and the layer was put at the interface by hand. The potentials have no explicit long-range electrostatics. PET-MAD's energies favour large dipoles more than r²SCAN's do, so it probably exaggerates differences between layers. The slab's free faces can set its gap. The melt's height is fixed by an assumed volume for each oxide, which the added thickness mostly repeats.", "note": "This is one small glass. Its step scatters from glass to glass by 0.6 to 1.2 V, depending on the layer, so only the mean of many is a prediction. A state's shares are as the DFT code divides it among the atoms, and another division would give other shares.", "zero_of_the_shifts": "The blank only adds HfO₂ to HfO₂, which should shift nothing, yet its vacuum step lies 0.21 ± 0.05 V from that of the stack with no layer, for an unknown cause. So the zero of these shifts is unsure by about that much, and those from the blank were mostly more negative than the measured ones.", "threshold_shift_of_all_cells_V": {"mean": 0.135, "standard_error": 0.071, "cells": 126, "mean_from_the_stack_with_no_layer": 0.341}, "r2SCAN": {"vacuum_step_hafnia_less_silica_eV": -1.179, "slab_gap_eV": 4.28, "highest_filled_state_shares": {"O": 0.95, "Si": 0.0, "Hf": 0.05, "Al": 0.0, "Be": 0.0}, "lowest_empty_state_shares": {"O": 0.44, "Si": 0.01, "Hf": 0.54, "Al": 0.0, "Be": 0.01}, "threshold_shift_V": -0.197, "largest_force_left_eV_per_angstrom": 0.103, "dopants": {"Al": {"effective_coordination_number": 3.73, "oxygen_bond_angstrom": 1.758, "share_of_its_oxygens_on_Si": 0.62, "share_of_its_oxygens_on_Hf": 0.5}, "Be": {"effective_coordination_number": 2.91, "oxygen_bond_angstrom": 1.549, "share_of_its_oxygens_on_Si": 0.6, "share_of_its_oxygens_on_Hf": 0.6}}, "Si_O_Si_bridges": 42, "oxygens_on_one_Si": 12, "O_O_bonds": 0}, "structure_from_the_learned_potentials": {"cell_angstrom": [10.5, 10.5, 27.0], "elements": "O O O O Si O O Si O O O Si O O Si O O Si O O O O O O O O O O Si O Si O Si O O Si O Si O O O O Si O Si O O Si O O Si Si Si O O Si O O O O O Si Si O Si Si O Si Si Si O O O O O O O O O O Hf Hf Hf Hf Hf O Hf O O Hf Hf O O O O O O O O Hf O O O Hf Hf O Hf O O Hf Hf O Hf O O Hf O O O O O O Hf O O Hf Hf Hf O O Hf Hf Hf O Hf O O O O O O O O O Al O Al Be O O O Be O", "tags": "010000101011000010001100101101100111011101101010101010001111111000110110212121212221211122121222221122121221111222212111122112112111222211111221111111111", "positions_angstrom": [[1.927, 1.31, 7.514], [9.293, 9.817, 14.192], [3.949, 4.829, 5.743], [0.362, 1.265, 5.393], [1.901, 1.433, 5.882], [4.692, 8.739, 5.259], [7.817, 10.08, 9.111], [2.369, 4.428, 5.873], [1.299, 0.52, 14.538], [0.579, 6.617, 7.317], [0.631, 6.861, 12.946], [6.391, 8.371, 12.418], [9.398, 4.539, 7.094], [5.057, 4.369, 7.944], [8.849, 8.543, 5.939], [2.846, 0.21, 5.367], [9.814, 1.672, 13.315], [0.757, 1.27, 8.631], [10.086, 7.746, 5.218], [2.122, 8.178, 5.738], [0.562, 10.023, 12.234], [6.924, 6.874, 12.089], [7.41, 8.107, 5.306], [7.438, 3.297, 8.319], [5.202, 3.379, 10.28], [5.612, 6.641, 6.553], [4.632, 7.96, 9.424], [2.533, 7.582, 11.246], [5.364, 5.053, 6.513], [0.518, 4.024, 11.835], [4.146, 4.353, 11.09], [6.166, 9.104, 7.377], [8.04, 3.655, 6.842], [2.69, 4.091, 10.493], [0.33, 5.102, 9.443], [8.639, 8.679, 9.039], [9.86, 1.13, 7.826], [0.025, 0.213, 13.61], [9.903, 3.182, 15.837], [0.743, 2.612, 9.525], [2.357, 2.89, 5.32], [9.871, 8.858, 10.076], [7.71, 10.028, 14.541], [6.804, 4.389, 6.032], [1.084, 3.945, 10.341], [1.598, 4.3, 7.329], [7.061, 9.415, 11.415], [5.981, 8.136, 6.069], [9.372, 0.924, 10.871], [1.528, 5.65, 5.118], [6.756, 0.028, 10.266], [9.491, 1.085, 6.239], [6.169, 3.999, 9.098], [8.904, 10.156, 5.787], [3.611, 9.394, 7.565], [0.962, 7.053, 5.8], [6.512, 3.512, 14.409], [7.866, 7.415, 9.665], [6.898, 5.165, 9.928], [1.106, 0.103, 9.676], [4.519, 5.895, 10.887], [10.441, 10.225, 10.743], [4.095, 7.455, 10.864], [8.875, 8.168, 7.513], [4.966, 9.235, 8.456], [0.256, 5.11, 7.832], [4.818, 8.306, 12.075], [7.66, 6.29, 10.754], [3.306, 9.262, 5.966], [2.171, 7.307, 12.849], [5.325, 10.426, 9.475], [8.444, 2.309, 6.019], [2.525, 6.468, 21.82], [0.855, 9.306, 16.763], [2.521, 1.219, 21.822], [5.744, 7.793, 17.576], [6.022, 8.908, 21.878], [3.12, 6.119, 13.358], [4.27, 1.258, 19.868], [2.55, 8.624, 13.691], [9.523, 5.097, 20.348], [4.273, 2.512, 21.452], [0.774, 7.76, 21.45], [8.507, 2.734, 14.531], [7.772, 7.761, 21.45], [7.997, 3.062, 12.366], [9.692, 5.052, 16.277], [7.257, 1.012, 13.972], [7.772, 1.261, 19.867], [0.773, 2.51, 21.451], [0.894, 0.531, 17.701], [2.523, 8.909, 21.882], [2.686, 10.404, 18.319], [0.774, 3.982, 20.062], [0.769, 1.26, 19.866], [2.523, 3.66, 21.88], [9.521, 6.465, 21.82], [7.77, 6.51, 19.865], [6.77, 8.845, 13.92], [0.753, 7.603, 17.655], [6.021, 6.467, 21.82], [9.523, 3.656, 21.873], [3.003, 7.812, 17.638], [2.525, 10.347, 20.353], [4.326, 9.44, 17.603], [6.022, 1.218, 21.822], [6.022, 5.097, 20.349], [9.459, 0.277, 18.229], [0.725, 6.274, 16.239], [7.638, 0.83, 17.66], [2.944, 3.454, 16.772], [7.772, 9.234, 20.062], [6.023, 10.347, 20.352], [9.523, 8.905, 21.873], [6.023, 3.659, 21.877], [3.147, 10.376, 14.179], [4.27, 6.508, 19.863], [7.717, 5.622, 16.165], [2.71, 3.633, 14.872], [1.549, 2.195, 17.075], [9.253, 7.851, 17.738], [4.272, 3.982, 20.063], [4.272, 7.759, 21.45], [7.583, 10.083, 16.132], [4.426, 0.977, 13.123], [7.773, 2.512, 21.451], [5.909, 2.18, 12.741], [6.189, 4.0, 16.378], [4.273, 9.232, 20.063], [8.875, 5.526, 11.528], [4.274, 6.285, 17.665], [7.622, 6.821, 17.824], [9.524, 10.347, 20.35], [0.776, 9.233, 20.064], [2.523, 5.096, 20.35], [7.772, 3.983, 20.061], [4.771, 2.784, 16.967], [7.573, 2.487, 16.574], [6.039, 5.204, 18.167], [5.955, 10.474, 18.27], [4.496, 3.895, 12.65], [9.523, 1.215, 21.823], [0.772, 6.508, 19.866], [9.334, 5.219, 18.201], [10.343, 5.411, 12.615], [4.554, 5.283, 15.806], [3.763, 4.773, 14.149], [8.301, 4.523, 12.594], [6.646, 1.387, 11.083], [4.132, 10.114, 15.818], [2.749, 5.013, 18.105], [9.066, 1.94, 11.922], [9.185, 4.746, 13.879]]}, "structure_after_r2SCAN": {"cell_angstrom": [10.5, 10.5, 27.0], "elements": "O O O O Si O O Si O O O Si O O Si O O Si O O O O O O O O O O Si O Si O Si O O Si O Si O O O O Si O Si O O Si O O Si Si Si O O Si O O O O O Si Si O Si Si O Si Si Si O O O O O O O O O O Hf Hf Hf Hf Hf O Hf O O Hf Hf O O O O O O O O Hf O O O Hf Hf O Hf O O Hf Hf O Hf O O Hf O O O O O O Hf O O Hf Hf Hf O O Hf Hf Hf O Hf O O O O O O O O O Al O Al Be O O O Be O", "tags": "010000101011000010001100101101100111011101101010101010001111111000110110212121212221211122121222221122121221111222212111122112112111222211111221111111111", "positions_angstrom": [[1.927, 1.31, 7.514], [9.2, 9.594, 14.086], [3.949, 4.829, 5.743], [0.362, 1.265, 5.393], [1.901, 1.433, 5.882], [4.692, 8.739, 5.259], [7.807, 9.984, 9.146], [2.369, 4.428, 5.873], [1.172, 0.275, 14.604], [0.579, 6.617, 7.317], [0.563, 6.782, 12.898], [6.31, 8.244, 12.382], [9.398, 4.539, 7.094], [5.057, 4.369, 7.944], [8.849, 8.543, 5.939], [2.846, 0.21, 5.367], [9.74, 1.481, 13.322], [0.757, 1.27, 8.631], [10.086, 7.746, 5.218], [2.122, 8.178, 5.738], [0.577, 9.93, 12.209], [6.876, 6.767, 12.064], [7.41, 8.107, 5.306], [7.438, 3.297, 8.319], [5.193, 3.301, 10.243], [5.612, 6.641, 6.553], [4.626, 7.917, 9.379], [2.48, 7.442, 11.16], [5.364, 5.053, 6.513], [0.52, 3.963, 11.842], [4.115, 4.261, 11.045], [6.166, 9.104, 7.377], [8.04, 3.655, 6.842], [2.665, 4.002, 10.44], [0.321, 5.096, 9.446], [8.668, 8.612, 9.055], [9.86, 1.13, 7.826], [-0.051, 0.018, 13.593], [9.769, 2.912, 15.859], [0.667, 2.608, 9.509], [2.357, 2.89, 5.32], [9.944, 8.812, 10.018], [7.631, 9.824, 14.492], [6.804, 4.389, 6.032], [1.052, 3.916, 10.338], [1.598, 4.3, 7.329], [7.009, 9.312, 11.427], [5.981, 8.136, 6.069], [9.364, 0.828, 10.851], [1.528, 5.65, 5.118], [6.746, -0.058, 10.287], [9.491, 1.085, 6.239], [6.157, 3.962, 9.09], [8.904, 10.156, 5.787], [3.611, 9.394, 7.565], [0.962, 7.053, 5.8], [6.426, 3.301, 14.37], [7.968, 7.315, 9.7], [6.88, 5.111, 9.932], [1.139, 0.114, 9.679], [4.491, 5.8, 10.814], [10.474, 10.174, 10.718], [4.049, 7.356, 10.784], [8.875, 8.168, 7.513], [4.966, 9.235, 8.456], [0.256, 5.11, 7.832], [4.75, 8.188, 12.013], [7.674, 6.194, 10.773], [3.306, 9.262, 5.966], [2.114, 7.171, 12.762], [5.312, 10.398, 9.497], [8.444, 2.309, 6.019], [2.371, 6.068, 21.774], [0.69, 8.949, 16.735], [2.367, 0.819, 21.777], [5.583, 7.447, 17.558], [5.869, 8.508, 21.833], [3.025, 5.956, 13.278], [4.116, 0.858, 19.823], [2.525, 8.478, 13.602], [9.37, 4.697, 20.303], [4.12, 2.112, 21.407], [0.62, 7.36, 21.405], [8.407, 2.504, 14.524], [7.618, 7.361, 21.405], [7.965, 2.92, 12.386], [9.554, 4.788, 16.262], [7.179, 0.811, 13.944], [7.618, 0.861, 19.822], [0.62, 2.11, 21.406], [0.749, 0.194, 17.637], [2.37, 8.509, 21.837], [2.521, 10.036, 18.273], [0.621, 3.582, 20.017], [0.615, 0.86, 19.821], [2.37, 3.26, 21.835], [9.368, 6.065, 21.775], [7.617, 6.111, 19.82], [6.654, 8.665, 13.901], [0.635, 7.266, 17.65], [5.868, 6.068, 21.775], [9.37, 3.256, 21.828], [2.859, 7.476, 17.617], [2.372, 9.947, 20.308], [4.179, 9.117, 17.558], [5.869, 0.819, 21.777], [5.869, 4.697, 20.304], [9.314, -0.064, 18.189], [0.649, 5.928, 16.245], [7.5, 0.52, 17.638], [2.742, 3.188, 16.628], [7.619, 8.834, 20.017], [5.869, 9.948, 20.307], [9.37, 8.505, 21.828], [5.87, 3.259, 21.832], [3.043, 10.217, 14.167], [4.117, 6.109, 19.818], [7.557, 5.304, 16.142], [2.512, 3.434, 14.728], [1.46, 1.842, 17.002], [9.117, 7.436, 17.685], [4.119, 3.582, 20.018], [4.119, 7.359, 21.405], [7.53, 9.83, 16.081], [4.342, 0.85, 13.152], [7.62, 2.112, 21.406], [5.816, 2.04, 12.74], [6.018, 3.682, 16.34], [4.119, 8.832, 20.018], [8.832, 5.392, 11.585], [4.111, 5.95, 17.638], [7.449, 6.476, 17.795], [9.371, 9.947, 20.305], [0.623, 8.833, 20.018], [2.37, 4.697, 20.305], [7.619, 3.584, 20.016], [4.55, 2.47, 16.791], [7.398, 2.189, 16.564], [5.876, 4.834, 18.128], [5.829, 10.112, 18.217], [4.423, 3.771, 12.602], [9.37, 0.815, 21.778], [0.618, 6.108, 19.82], [9.177, 4.834, 18.179], [10.302, 5.295, 12.667], [4.393, 5.01, 15.748], [3.604, 4.588, 14.082], [8.268, 4.368, 12.633], [6.637, 1.294, 11.103], [4.007, 9.807, 15.779], [2.611, 4.65, 18.071], [9.003, 1.792, 11.926], [9.156, 4.579, 13.914]]}, "run_times": ["melt and quench of 2 cells with the learned potential PET-MAD, 64 runs (153 atoms): 2,022 to 5,559 s each on 4 vCPUs (AMD EPYC, Intel Xeon).", "r²SCAN relaxation, 128 runs (153 atoms): 87 to 717 s each on 16 vCPUs (AMD EPYC, Intel Xeon).", "HSE06 single point, 4 runs (153 atoms): 352 to 826 s each on 16 vCPUs (AMD EPYC, Intel Xeon)."]}